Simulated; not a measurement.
{"formula": "Eu2Si2O7", "space_group": "P2_1/c", "property": "a calculation that gave no result", "of": {"calculation": "magnetocrystalline anisotropy", "settings": {"functional": "r2SCAN", "self-consistent": true}}, "method": {"name": "magnetocrystalline anisotropy, for the crystal as relaxed in r²SCAN", "program": "dft"}, "notes": ["The remaining notes are on the crystal's structure and ground state.", "The measured crystal that matches it was made under high pressure, and may be only metastable at normal pressure.", "A real form can lie above another if it is made at high pressure or temperature. DFT can also misrank two forms, as r²SCAN puts rutile above anatase, and hcp Co above bcc.", "r²SCAN puts Eu's filled 4f levels too high, which narrows the gap of a compound of divalent Eu or closes it, and its volume can be 5% too small. It also binds trivalent Eu too weakly, by about 0.6 eV for each Eu atom beyond its usual error, in our test against measurement.", "Beside the open 4f shell of trivalent Ce, Eu or Yb, the gap in r²SCAN usually opens at the 4f levels, and was 4 to 8 times too narrow in our tests on five oxides.", "r²SCAN can choose the wrong magnetic order, or give one to a crystal that really has none."], "caution": "The crystal's structure or ground state is in some doubt; see the notes after the results.", "structure": {"cell": {"a": 6.585, "b": 6.697, "c": 12.731, "beta": 108.81}, "sites": [["Eu", "4e", 0.0294, 0.106, 0.3624], ["Eu", "4e", 0.3539, 0.175, 0.156], ["Si", "4e", 0.2066, 0.5776, 0.3922], ["Si", "4e", 0.3989, 0.6719, 0.0865], ["O", "4e", 0.0009, 0.7225, 0.3346], ["O", "4e", 0.1578, 0.1069, 0.961], ["O", "4e", 0.2247, 0.0109, 0.5511], ["O", "4e", 0.2956, 0.5095, 0.293], ["O", "4e", 0.3027, 0.6751, 0.6571], ["O", "4e", 0.3705, 0.0853, 0.3417], ["O", "4e", 0.405, 0.7156, 0.4725]], "relaxed_in": "r²SCAN", "starting_structure": "a measured one from the Crystallography Open Database"}, "ground_state": {"method": "r²SCAN", "program": "dft", "energy_above_hull_meV_per_atom": 17, "magnetic_order": "ferromagnetic"}, "notes_on_the_results": {"notes": ["The anisotropy is not settled, since the spins' response to spin–orbit coupling comes out unstable. An unstable response may be the method's fault, or the calculated collinear order may be no minimum.", "The remaining notes are on the crystal's structure and ground state.", "Another structure of this formula, one from the Materials Project in space group Pnma, lies 9 meV per atom below the crystal.", "Its Eu has a moment of about 6 μB, which marks it as trivalent, or nearly so. The real trivalent ion has no moment in its ground state, since its orbital moment, which is left out here, cancels its spin. r²SCAN also puts its one empty majority-spin 4f level at or just above the Fermi level, which closes any real gap or makes it far too narrow."]}, "run_times": {"this_calculation": ["r²SCAN single point with force-theorem magnetic anisotropy, stopped by an error, 3 runs (44 atoms, 36 k-points, spin-polarised): 2.2 to 20 min each on 16 vCPUs, summing to 38 min."]}}